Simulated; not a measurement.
{"property": "adsorption energy", "adsorbate": "AlMe3", "adsorbate_name": "trimethylaluminium", "adsorbate_formula": "C3H9Al", "surface": "bare Al(111)", "series": ["Adsorption of the methylaluminium chlorides on bare Al(111), changing the number of Cl", "Adsorption of compounds of Al on bare Al(111), changing the ligands", "Adsorption of the compounds MMe3 on bare Al(111), changing the central atom M", "Adsorption of AlMe3 on the close-packed faces of bare metals, changing the metal"], "definition": "The energy of the slab with one adsorbate, less those of the relaxed clean slab and the free adsorbate, so that a negative one means binding. It has no zero-point, thermal or spin–orbit term.", "method": "Plane-wave PAW DFT, with a dipole correction and Gaussian smearing of 0.2 eV, extrapolated to none. r²SCAN+rVV10 relaxed the slabs at a cutoff of 570 eV with a shifted 2×2 mesh, and their energies are single points with a Γ-centred 3×3 mesh. rev-vdW-DF2 and vdW-DF2 each relaxed the lowest structure and its references again, with no search of its own (so a looser form may be lower in it) and with the slab scaled to its own lattice, at 510 eV (570 for vdW-DF2). The free adsorbate is in a box, at Γ with 0.01 eV of smearing, relaxed from a conformer that the learned potential OrbMol chose. The DFT code's cutoffs are the middle of a smooth edge, and its single points have its search for lower electronic states. The slab's runs have no spin.", "slab": "The slab was cut from the bulk crystal, with 4 atomic layers. The lowest 2 are held at the bulk's places. Its cell has 64 Al, and one adsorbate on one side, which is 0.91 per nm².", "search": "The learned potential PET-MAD with D3 and another learned potential proposed poses from 240 starts and 48 further moves. DFT took a few steps in 10 trials, and went on to relax 4. The search was for the whole molecule, and didn't look for its reactions, whose products may lie much lower. Starts were put in contact, so a barrier may lie between the gas and a structure here.", "known_errors": "Against 16 measured energies of NH₃ and small organic molecules on Cu, Ag, Au and Pt, r²SCAN+rVV10 failed our check. It missed them by 0.22 eV on average (31% of their mean), always binding too strongly, and changes between like cases by 0.22 eV (42%). The other methods' errors in the energies were 11% in rev-vdW-DF2, 34% in vdW-DF2 and 55% in RPBE (4 cases). None of those adsorbates had Al. Against the RPA on its own structures, on Cu, Ru, Mo and TiN, r²SCAN+rVV10 bound molecules more strongly by 0.42 eV on average (44%, in 38 cases), and atoms and radicals by 0.45 eV (12%, in 17). rev-vdW-DF2 did so by 21% and 13%. In 70 random cases, two searches that were at least as thorough as this one differed by over 0.05 eV in five (by up to 1.2 eV, or about 50%), and in a sixth only one of them found a minimum with the molecule whole. So a lower structure is missed in a few per cent or more. In 25 cases, 1.3 to 2 times the area moved the energy by 0.02 eV on average (1%), and 0.19 at most. On ten metallic faces two more held layers moved CO's and O's energies by 0.06 eV on average (2%), and by 0.13 at most.", "notes": ["The energies count from a single molecule, but its vapour can be largely dimers or larger clusters, from which it would bind less strongly."], "adsorption_energy_eV": {"r²SCAN+rVV10": -0.68, "rev-vdW-DF2": -0.67, "vdW-DF2": -0.46}, "agreement": "The 3 functionals agree on the sign. They span 0.22 eV, or 32% of r²SCAN+rVV10's value.", "the_same_from_half_of_Al2Me6_eV": {"r²SCAN+rVV10": -0.12, "rev-vdW-DF2": -0.23, "vdW-DF2": -0.24}, "log10_of_the_desorption_rate_per_s": {"about": "Only an estimate, which takes the binding energy for the barrier. Its prefactor of 1e16 per second is assumed, and could be off by two or three powers of ten. Each 0.1 eV of error in the energy is about another, and r²SCAN+rVV10 mostly binds too strongly, so the true rate is probably higher, and may lie outside the range. A reaction may come first.", "150 °C": {"r²SCAN+rVV10": 8, "range_over_the_functionals": [8, 11]}, "300 °C": {"r²SCAN+rVV10": 10, "range_over_the_functionals": [10, 12]}}, "in_r²SCAN+rVV10": {"geometry": {"about": "A bond here is a distance within 0.4 Å of the sum of two covalent radii, or 0.3 Å with H, and a partial one within about 0.7 Å.", "binding": "Its Al is near enough to the surface's Al for a long or partial bond.", "bonds_to_the_surface": {"adsorbate Al (which had bonds to 3 C) to surface Al": {"ang": [3.03], "bond_index_ICOBI": [0.18]}}, "height_of_its_lowest_Al_over_the_outermost_Al_ang": 2.62, "its_most_changed_bonds_free_and_adsorbed_ang": {"Al–C": [[1.953, 1.989], [1.953, 1.989], [1.953, 1.989]]}, "angles_free_and_adsorbed_deg": {"at its bonded Al": [[120.0, 120.0, 120.0], [112.4, 112.5, 112.5]]}, "largest_move_in_the_slab_but_for_H_ang": {"Al": 0.04}, "shortest_distance_to_its_periodic_images_ang": 6.08}, "parts_of_the_energy_eV": {"straining_the_slab": 0.0, "straining_the_adsorbate": 0.41, "between_its_periodic_images_without_the_slab": 0.0, "joining_the_two_in_those_shapes": -1.09}, "rVV10's_term_within_the_whole_eV": -0.33, "bader_charges_e": {"warning": "Some basins in these runs were ill defined or lay off the nuclei, so these charges are less sure than usual.", "net_on_the_adsorbate's_atoms": -0.14, "at_its_closest_bonds_before_and_after": {"adsorbate Al (which had bonds to 3 C)": [2.35, 2.21], "surface Al": [0.01, 0.05]}}, "dipole_of_the_free_adsorbate_debye": 0.0, "work_function_clean_and_covered_eV": [4.17, 4.25], "other_relaxed_structures": [{"binding": "1 of its C is bonded to 1 Al of the surface; its Al is bonded to 1 Al of the surface.", "closest_bonds": ["adsorbate C (which had bonds to 1 Al and 3 H) to surface Al, 2.25 Å", "adsorbate Al (which had bonds to 3 C) to surface Al, 2.77 Å"], "energy_from_the_same_zero_eV": -0.64}, {"binding": "1 of its C is bonded to 1 Al of the surface; its Al is bonded to 1 Al of the surface.", "closest_bonds": ["adsorbate C (which had bonds to 1 Al and 3 H) to surface Al, 2.23 Å", "adsorbate Al (which had bonds to 3 C) to surface Al, 2.77 Å"], "energy_from_the_same_zero_eV": -0.61}], "structure": {"about": "In Å, from the slab's nearest atom, with z along the outward normal.", "cell_ang": [[11.281, 0.0, 0.0], [-5.641, 9.77, 0.0], [0.0, 0.0, 28.0]], "adsorbate": ["Al 0.02 1.62 2.57", "C 0.05 -0.29 3.13", "H -0.83 -0.88 2.87", "H 0.07 -0.20 4.22", "H 0.94 -0.86 2.85", "C 1.66 2.60 3.13", "H 2.61 2.15 2.85", "H 1.58 2.54 4.22", "H 1.69 3.66 2.88", "C -1.65 2.54 3.11", "H -1.74 3.60 2.85", "H -2.59 2.05 2.85", "H -1.57 2.50 4.21"], "nearest_atoms_of_the_slab": ["Al 0.00 0.00 0.00", "Al 1.41 2.45 0.00", "Al -1.41 2.45 0.00", "Al 4.24 2.44 -0.07", "Al 1.42 -2.45 -0.07", "Al -4.23 2.45 -0.07", "Al -2.82 4.89 -0.06", "Al -1.41 -2.44 -0.07", "Al 2.83 4.89 -0.07", "Al -2.82 0.00 -0.07", "Al 2.83 0.00 -0.07", "Al 0.00 4.89 -0.07"]}}, "as_the_other_functionals_relaxed_it": {"rev-vdW-DF2": {"lattice_longer_by_percent": 1.3, "distance_from_its_Al_to_Al_ang": 3.08}, "vdW-DF2": {"lattice_longer_by_percent": 2.6, "binding": "No atom of it is within bonding distance of the surface, and it has no ordinary hydrogen bond.", "distance_from_its_Al_to_Al_ang": 3.94}}, "orbital_levels_from_the_vacuum_eV": {"about": "An empty level within 1.2 eV of the vacuum is left out.", "r²SCAN+rVV10": {"free_adsorbate": {"highest_filled": -6.51}}}, "runs_below": "They are those on the slab with its adsorbate, and any that ran out of memory. The references' had like inputs, and are left out with their warnings. The first steps were stopped after six on purpose, which the DFT code can call a failure.", "run_times": ["relaxations with a learned potential, and not DFT (77 atoms): 23 s on one shared H100.", "search for poses with the learned potential PET-MAD-S 1.6.0 and D3 (77 atoms): 739 s on 16 vCPUs (Intel Xeon).", "r²SCAN+rVV10 first steps from several poses in the DFT code, 3 runs (77 atoms): 320 to 684 s each on 8 vCPUs (AMD EPYC).", "r²SCAN+rVV10 relaxation, 3 runs (77 atoms): 33 to 134 s each on 8 vCPUs (AMD EPYC).", "r²SCAN+rVV10 single point, 3 runs (77 atoms): 43 to 262 s each on 8 vCPUs (AMD EPYC).", "rev-vdW-DF2 relaxation (77 atoms): 193 s on 8 vCPUs (AMD EPYC).", "rev-vdW-DF2 single point (77 atoms): 30 s on 8 vCPUs (AMD EPYC).", "vdW-DF2 relaxation (77 atoms): 160 s on 8 vCPUs (AMD EPYC).", "vdW-DF2 single point (77 atoms): 66 s on 8 vCPUs (AMD EPYC).", "run in the DFT code that needed more memory: 50 s on 8 vCPUs (AMD EPYC)."]}